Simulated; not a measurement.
{"formula": "YSi2", "space_group": "P6/mmm", "property": "relaxed structure and ground state", "method": {"name": "BLYP", "program": "dft", "in_general": "The crystal is relaxed with density functional theory in a plane-wave PAW code, using BLYP, a GGA functional, with spin. DFT starts from a learned potential's guess (PET-MAD or PET-OMat) where that lies near the starting structure, and from the starting structure too where the guess goes far. A few collinear magnetic orders are tried wherever a moment survives, and the relaxation keeps the starting symmetry unless such an order lowers it. All this is at 0 K, for perfectly ordered crystals, without zero-point energy, spin–orbit coupling, a Hubbard U or long-range dispersion forces.", "caveats": ["The real crystal lacks some of its Si. This is the ideal structure, with none missing."]}, "values": {"volume_Å3_per_atom": 20.35, "density_g_per_cm3": 3.95, "formation_energy_eV_per_atom": -0.34, "band_gap_eV": 0.0, "magnetic_order": "none"}, "structure": {"cell": {"a": 4.169, "c": 4.055}, "sites": [["Y", "1a", 0, 0, 0], ["Si", "2d", "1/3", "2/3", 0.5]], "relaxed_in": "BLYP", "starting_structure": "a calculated one from the Materials Project", "before_relaxation": {"space_group": "P6/mmm", "cell": {"a": 4.075, "c": 3.99}, "sites": [["Y", "1a", 0, 0, 0], ["Si", "2d", "1/3", "2/3", 0.5]]}}, "notes_on_the_results": {"notes": ["Relaxed YSi₂: space group P6/mmm, 3 atoms in the primitive cell, 20.35 Å³ per atom, 3.95 g/cm³", "Neighbours: Y has 12 Si at 3.15 Å. Si has 3 Si at 2.41 Å and 6 Y at 3.15 Å.", "Formation energy: −0.340 eV per atom, from hcp Y (space group P6_3/mmc) and Si (space group Fd-3m).", "Magnetism: no moments. No lower state came from starting with parallel or opposed spins.", "Band gap (BLYP): none, so it is a metal. The density of states at the Fermi level, averaged over about 0.1 eV, is 0.68 per eV per atom."]}, "run_times": {"this_calculation": ["BLYP single point, 11 runs: from 2 s (3 atoms, 9×9×9 k-mesh, light settings) to 5 s (6 atoms, 450 k-points, spin-polarised, light settings) on 4 vCPUs (AMD EPYC), summing to 38 s.", "BLYP relaxation, 2 runs (3 atoms, 6 steps): 5 s (810 k-points) and 7 s (4,352 k-points) on 4 vCPUs (AMD EPYC).", "BLYP single point with band energies (3 atoms, 10×10×10 k-mesh, bands at 278 k-points): 3 s on 4 vCPUs (AMD EPYC).", "Together these used 3.5 vCPU-minutes."]}}